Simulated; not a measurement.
{"formula": "In3AlN4", "space_group": "Cm", "property": "point defect", "of": {"defect": "N vacancy", "site": ["N", "2a", 0.4326, 0, 0.0973]}, "method": {"name": "HSE06 supercell at one k-point, with the atoms held where r²SCAN left them after a search in PBEsol, and corrected for its size", "program": "VASP 6.6.1, with our DFT code for the band gap and the permittivities, and pydefect 0.10.1 for the correction", "known_error": "Seven anion vacancies' levels were 0.5 eV from measured ones on average."}, "notes": ["VASP then ran HSE06 on one of the defect's structures and on the perfect cell, with the atoms held. Those are the states that were stable in r²SCAN or might become so, and the hybrid hasn't tested any other charge. The valence-band top is the perfect cell's highest level, moved by r²SCAN's step from its k-point to the true top, and the gap of 1.4 eV is HSE06's by our DFT code.", "A shallow level's depth isn't the hybrid's own, since the model takes its mass and permittivity from the study in r²SCAN."], "caution": "Some of these results are doubtful; see the notes after them.", "values": {"host_band_gap_eV": 1.41, "stable_charges": [1, 0], "further_charges_may_be_stable": true, "transition_levels": [{"charges": "+1/0", "above_valence_band_eV": 1.4, "below_conduction_band_eV": 0.01, "kind": "shallow donor"}]}, "structure": {"cell": {"a": 12.596, "b": 3.421, "c": 5.952, "beta": 117.86}, "sites": [["In", "2a", 0, 0, 0], ["In", "2a", 0.2424, 0, 0.9055], ["In", "2a", 0.4867, 0, 0.4897], ["Al", "2a", 0.7442, 0, 0.4169], ["N", "2a", 0.1964, 0, 0.2227], ["N", "2a", 0.4326, 0, 0.0973], ["N", "2a", 0.6818, 0, 0.6555], ["N", "2a", 0.9157, 0, 0.5901]], "relaxed_in": "r²SCAN", "starting_structure": "an ordered model of a disordered alloy, made by putting other elements into a structure from the Materials Project or the Crystallography Open Database and relaxing it with the learned potential PET-OMat"}, "ground_state": {"method": "r²SCAN", "program": "our DFT code", "energy_above_hull_meV_per_atom": 69, "magnetic_order": "none"}, "notes_on_the_results": {"notes": ["Charges from +3 to +1 were calculated, in a supercell of 72 atoms whose images lie 10.3 Å apart. There, at one mean-value k-point, away from Γ, VASP relaxed eight defect structures with PBEsol, and then, with r²SCAN, the best at each charge that the defect held. A relaxation stops, often at its first step in the second functional, once it is predicted to gain under 4 meV more in the first or 8 meV in the second, and that gain is counted. One that runs out of steps may have up to 50 meV left. The size correction (after Kumagai and Oba) uses a static permittivity of 11.2 to 12.2 by axis. Of three sites it is on the one that is lowest at a charge of +3, by 0.66 and 1.10 eV in PBEsol. Its other charges were started only there, and on another site its levels may differ. Of the four sites that N has, only three were calculated.", "As the Fermi level rises through the gap, the defect's charge goes from +1 to 0. (+1/0) is shallow: no supercell had that charge, and a hydrogen-like model with a calculated band mass of 0.13 free-electron masses binds it by roughly 0.013 eV. No negative state was found to be stable in the gap.", "Counting from the valence-band top, the study from r²SCAN's energies, in the same gap, has (+1/0) shallow, about 0.013 eV from the conduction-band bottom by a hydrogen-like model.", "At a charge of +1, its 4 nearest In (at first 2.11 Å away) move about 0.05 Å inwards.", "No run was made at a charge of 0, so a deeper state there isn't ruled out. No run was made at a negative charge, since the search stops where PBEsol shows no level of the defect's own for more electrons, so such a state isn't ruled out.", "The remaining notes are on the crystal's structure and ground state.", "At its size, the gap in r²SCAN is typically 20 to 40% too narrow, by our tests, and can be under half the real one."]}, "run_times": {"this_property": ["Our DFT code, r²SCAN single point (8 atoms, 80 k-points): 5 s on 4 vCPUs (AMD EPYC).", "Our DFT code, HSE06 single point (8 atoms, 135 k-points): 39 s on 16 vCPUs (AMD EPYC).", "Our DFT code, r²SCAN single point with band energies (8 atoms, 225 k-points, bands at 4 k-points): 9 s on 4 vCPUs (AMD EPYC).", "Our DFT code, r²SCAN DFPT Γ-point phonons, permittivity and Born charges with their ground state (8 atoms, 384 k-points, 384-point k-mesh for the density and further k-points of its own for the field's response): 61 s on 16 vCPUs (AMD EPYC).", "pydefect, finite-size charge corrections, 10 runs: 2 to 3 s each on 4 vCPUs, summing to 22 s.", "Its runs, timed or not, include those on the perfect crystal, and the semilocal search for the defect's structures."]}}